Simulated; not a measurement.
{"formula": "Fr2NaTlCl6", "space_group": "Fm-3m", "property": "relaxed structure and formation energy", "method": {"name": "r²SCAN+rVV10", "program": "dft", "known_error": "On compounds with a large volume per atom in our tests, it missed measured formation enthalpies by 0.06 eV per atom and volumes by 1.7% on average."}, "notes": ["A learned potential took the relaxation's first steps, and DFT finished it. No distortion of lower symmetry was looked for, except any that an order of spins or orbitals brings, so the crystal may be unstable against one.", "The values with spin–orbit coupling rest on a further run, with no atom moved. All the others leave it out.", "The hull is built from a list of measured and predicted phases of these elements, in the same method. Most of those were relaxed by a learned potential and then loosely by DFT, which in a few left the potential's cell as it was.", "The formation energy is relative to bcc Fr (a calculated form, as the solid has never been made), bcc Na, hcp Tl and Cl₂ molecules.", "Our list of phases has no other structure of this formula, so none was compared.", "Nearly all the compounds of Fr from which the hull is built are copies of like elements' compounds, so a missing competing phase is likelier than usual.", "Francium has no stable isotope, so this crystal is radioactive.", "The gap of a halide in r²SCAN+rVV10 is typically 25 to 35% too narrow, by our tests."], "values": {"formation_energy_eV_per_atom": -1.81, "energy_above_hull_meV_per_atom": 0, "band_gap_eV": 2.32, "gap_is_direct": true, "least_direct_gap_eV": 2.32, "density_g_per_cm3": 4.89, "volume_Å3_per_atom": 30.1, "magnetic_order": "none", "formation_energy_with_spin_orbit_eV_per_atom": -1.8, "band_gap_with_spin_orbit_eV": 2.31, "least_direct_gap_with_spin_orbit_eV": 2.31, "dimensions_of_bonding": 3, "is_polar": false, "nearest_neighbours_Å": {"Tl–Cl": 2.59, "Na–Cl": 2.73, "Fr–Cl": 3.76}, "neighbours": {"Fr": "12 Cl at 3.76 Å [FrCl₁₂ cuboctahedron]", "Na": "6 Cl at 2.73 Å [NaCl₆ octahedron]", "Tl": "6 Cl at 2.59 Å [TlCl₆ octahedron]", "Cl": "1 Tl at 2.59 Å, 1 Na at 2.73 Å and 4 Fr at 3.76 Å"}, "lowest_mixture_of_other_formulas": [{"formula": "Fr2TlCl5", "space_group": "Pnma", "share_of_atoms": 0.8, "formation_energy_eV_per_atom": -1.708, "structure_is_by_analogy": true}, {"formula": "NaCl", "space_group": "Fm-3m", "share_of_atoms": 0.2, "formation_energy_eV_per_atom": -2.147, "structure_is_from": "the Materials Project"}], "energy_above_that_mixture_meV_per_atom": -14}, "structure": {"cell": {"a": 10.638}, "sites": [["Fr", "8c", 0.25, 0.25, 0.25], ["Na", "4a", 0, 0, 0], ["Tl", "4b", 0.5, 0.5, 0.5], ["Cl", "24e", 0.2563, 0, 0]], "relaxed_in": "r²SCAN+rVV10", "before_relaxation": {"source": "a guess, made by putting other elements into another crystal's structure, with its cell estimated from like compounds, by learned potentials and a fit to DFT's volumes", "space_group": "Fm-3m", "cell": {"a": 10.789}, "sites": [["Fr", "8c", 0.25, 0.25, 0.25], ["Na", "4a", 0, 0, 0], ["Tl", "4b", 0.5, 0.5, 0.5], ["Cl", "24e", 0.2565, 0, 0]]}}, "notes_on_the_results": {"notes": ["Through its 6 Cl, Na shares corners with 6 Tl. Through its 6 Cl, Tl shares corners with 6 Na. That count leaves out Fr.", "The relaxed crystal is itself among the listed phases, one built by analogy with a form of Cs₂NaTlCl₆.", "No moments survive from a start with parallel spins.", "The band gap is direct, at Γ."]}, "run_times": {"relaxation_and_ground_state": ["The learned potential PET-MAD, first guess at the structure, which DFT may not use (10 atoms): 10 s on 4 vCPUs (AMD EPYC).", "r²SCAN+rVV10 single point, 3 runs (10 atoms): from 25 s (3×3×3 k-mesh) to 46 s (3×3×3 k-mesh, spin-polarised) on 4 vCPUs (Intel Xeon), summing to 99 s.", "r²SCAN+rVV10 relaxation (10 atoms, 3×3×3 k-mesh, 4 steps): 60 s on 4 vCPUs (Intel Xeon).", "r²SCAN+rVV10 single point with band energies, 2 runs (10 atoms, 3×3×3 k-mesh): 14 s (bands at 2 k-points) and 29 s (bands at 20 k-points) on 4 vCPUs (Intel Xeon).", "r²SCAN+rVV10+SOC single point with band energies (10 atoms, 3×3×3 k-mesh, bands at 6 k-points): 48 s on 16 vCPUs (Intel Xeon).", "Together these used 27 vCPU-minutes."]}}